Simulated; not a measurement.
{"formula": "La2NiSn", "space_group": "Pnma", "property": "electric field gradients and quadrupole couplings", "method": {"name": "r²SCAN", "program": "our DFT code", "known_error": "In our tests on 74 crystals, 83 quadrupole couplings of various elements lay typically 10% from the measured ones, and within 25% four times in five, though small ones can be far off."}, "notes": ["The gradients are for atoms at rest. Vzz is the tensor's principal value of largest size. A coupling is the size of eQVzz/h, for the isotope's tabulated quadrupole moment Q (Stone, IAEA, INDC(NDS)-0833, 2021). A site's number counts its element's sites in the structure's order.", "Spin–orbit coupling is left out, which can move the gradients at and beside Sn. In our tests it moved some heavy elements' by next to nothing, and Bi's in Bi₂Se₃ by over half.", "The gradient at Ni is less sure than the known error says. In our repeats of gradients over 0.3 × 10²¹ V/m² that passed our other checks, our DFT code's and VASP's sizes differed by over a quarter at 17 of 48 sites of Ni and 12 of 44 of Ir, against 4% of all others."], "caution": "Some of these results are doubtful; see the notes after them.", "values": {"sites": {"La1": {"Vzz_1e21_V_per_m2": 15.2, "asymmetry": 0.46, "Vzz_axis": "towards a neighbouring Ni", "isotope": "139La", "quadrupole_coupling_size_MHz": 75.7, "highest_NQR_line_MHz": 15.9}, "La2": {"Vzz_1e21_V_per_m2": -7.73, "asymmetry": 0.47, "Vzz_axis": "at 20° to its shortest bond (to Ni)", "isotope": "139La", "quadrupole_coupling_size_MHz": 38.5, "highest_NQR_line_MHz": 8.06}, "Ni": {"Vzz_1e21_V_per_m2": 11.0, "asymmetry": 0.32, "isotope": "61Ni", "quadrupole_coupling_size_MHz": 43.0, "highest_NQR_line_MHz": 21.8}, "Sn": {"Vzz_1e21_V_per_m2": 2.71, "asymmetry": 0.31}}}, "structure": {"cell": {"a": 8.435, "b": 4.601, "c": 11.609}, "sites": [["La", "4c", 0.0435, 0.25, 0.1955], ["La", "4c", 0.2846, 0.25, 0.9532], ["Ni", "4c", 0.4311, 0.25, 0.5224], ["Sn", "4c", 0.1684, 0.25, 0.6616]], "relaxed_in": "r²SCAN", "starting_structure": "a guess, made by putting other elements into another crystal's structure, and relaxing or resizing it with learned potentials"}, "ground_state": {"method": "r²SCAN", "program": "our DFT code", "energy_above_hull_meV_per_atom": 0, "magnetic_order": "none"}, "notes_on_the_results": {"notes": ["At Ni and Sn, a coarser mesh of k-points may change the gradient by up to a quarter, or by 0.04 × 10²¹ V/m² where it is small."]}, "run_times": {"this_property": ["Our DFT code, r²SCAN single point with electric field gradients, 2 runs (16 atoms): 26 s (192 k-points) and 34 s (400 k-points) on 16 vCPUs (AMD EPYC)."]}}